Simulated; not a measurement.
{"formula": "Mo3Fe3N", "space_group": "Fd-3m", "property": "Bader charges", "method": {"name": "r²SCAN, with Bader's analysis of the density", "program": "our DFT code", "known_error": "In our tests on over 100 crystals, our DFT code's and VASP's mean charges of an element differed by 0.01 e in the median, and by about 0.3 e at most, in perchlorates, where our DFT code's match a calculation with all the electrons."}, "notes": ["A Bader charge is not an oxidation state: in a salt it's usually smaller, and in an alloy it also counts how the atoms share the space.", "Our own script averages the atoms' charges, and gives any maximum of the density on a bond between two like atoms of a non-metal or metalloid to those atoms.", "Electrons between the atoms, as in an electride, count as an atom's unless the density has a maximum there.", "The remaining notes are on the crystal's structure and ground state.", "r²SCAN can give a metal moments that are too large, or that the real one lacks, and can choose the wrong order.", "r²SCAN puts the magnetic metals Cr, Fe and Co too low in energy beside many of their compounds, so this crystal's energy above the hull may be too high."], "values": {"mean_charges_e": {"Mo": 0.62, "Fe": -0.09, "N": -1.57}, "mean_basin_volumes_Å3": {"Mo": 14.4, "Fe": 11.5, "N": 8.7}}, "structure": {"origin_choice": 2, "cell": {"a": 11.154}, "sites": [["Mo", "48f", 0.4318, 0.125, 0.125], ["Fe", "16c", 0, 0, 0], ["Fe", "32e", 0.2069, 0.2069, 0.2069], ["N", "16d", 0.5, 0.5, 0.5]], "relaxed_in": "r²SCAN", "starting_structure": "a calculated one from the Materials Project"}, "ground_state": {"method": "r²SCAN", "program": "our DFT code", "energy_above_hull_meV_per_atom": 26, "magnetic_order": "ferromagnetic"}, "run_times": {"this_property": ["Our DFT code, r²SCAN single point with Bader charges (28 atoms, 7×7×7 k-mesh, spin-polarised): 52 s on 16 vCPUs (AMD EPYC)."]}}